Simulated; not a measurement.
{"formula": "Hf2MnGa3", "space_group": "P6_3/mmc", "property": "magnetic ground state among collinear orders", "method": {"name": "r²SCAN", "program": "dft", "known_error": "On metals of V to Ni other than oxides and halides in our tests, it told rightly whether a magnet has a net moment or is an antiferromagnet in 82 of 96, made strong magnets' net moments 14% too large on average, and gave moments to 13 of 22 that have no magnetic order. Its competing phases and elements may have used any of our builds. Put on one zero, their energies agreed within 0.13 meV per atom in nine of ten, but about one magnetic run in fifty ended in another state."}, "notes": ["The moments are spins alone, and a site's is that within a sphere whose radius is about 0.4 of its atom's shortest bond.", "The values with spin–orbit coupling rest on a further run, with no atom moved and the spins started along c. All the others leave it out.", "Plain r²SCAN's moments in the antiferromagnetic metals that we tested were about right where the measured ones are large, but 1 to 2 μB too high where those are about 2 μB or less. Plain r²SCAN also gives moments, small or large, to many metals that have no magnetic order."], "caution": "Some of these results are doubtful; see the notes after them.", "values": {"magnetic_order": "antiferromagnetic", "kind_of_order_is_decided_in_this_method": true, "net_moment_μB_per_formula_unit": 0.0, "site_moments_μB": {"Hf": [0.13, -0.13], "Mn": [3.36, -3.36]}, "with_spin_orbit": {"sizes_of_spin_moments_μB": {"Mn": 3.36}}, "without_it_on_the_same_k_points": {"sizes_of_spin_moments_μB": {"Mn": 3.36}}, "list_of_orders": [{"order": "the ground state's order (spins opposed in all of the Mn–Mn pairs at 4.13 Å and 2/3 at 5.27 Å)", "energy_meV_per_magnetic_atom": -69}, {"order": "spins opposed in none of the Mn–Mn pairs at 4.13 Å and 2/3 at 5.27 Å", "energy_meV_per_magnetic_atom": -55}, {"order": "spins opposed in half of the Mn–Mn pairs at 4.13 Å and 2/3 at 5.27 Å", "energy_meV_per_magnetic_atom": -34}, {"order": "spins opposed in half of the Mn–Mn pairs at 4.13 Å and none at 5.27 Å", "energy_meV_per_magnetic_atom": -6.5}, {"order": "parallel spins", "energy_meV_per_magnetic_atom": 0}]}, "structure": {"cell": {"a": 5.227, "c": 8.356}, "sites": [["Hf", "4f", "1/3", "2/3", 0.0595], ["Mn", "2a", 0, 0, 0], ["Ga", "6h", 0.8302, 0.6604, 0.25]], "relaxed_in": "r²SCAN", "starting_structure": "a calculated one from the Alexandria database"}, "ground_state": {"method": "r²SCAN", "program": "dft", "energy_above_hull_meV_per_atom": 20}, "notes_on_the_results": {"notes": ["By their coarse meshes of k-points, the list's energies can be several meV off.", "Spins are opposed in all of the Mn–Mn pairs at 4.18 Å and in 2/3 at 5.23 Å. The spins form alternating (102) layers, 3.1 Å apart.", "This is the lowest state found from six collinear starts. The list's distances and energies, per Mn, are from rougher runs with fewer k-points, on the structure relaxed from parallel spins. With the two compared states relaxed and with the full k-points, this state lies 89 meV per Mn below parallel spins. The list leaves out further states, from +11.4 up.", "By our own fit to the orders' energies, the couplings compete. So a non-collinear order, which this search leaves out, is likely to be lower.", "In its magnetic order, a distortion shifts atoms by up to 0.02 Å, which is averaged out in the structure that is given."]}}